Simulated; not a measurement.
{"formula": "Rb2Mo(O2)4", "space_group": "P2_1/c", "property": "magnetic ground state among collinear orders", "method": {"name": "r²SCAN", "program": "dft", "known_error": "On insulators without a U in our tests, it told rightly whether a magnet has a net moment or is an antiferromagnet in 124 of 135, missed measured ordered moments by 0.4 μB on average, and gave an order to 9 of 22 that really have none. Its competing phases and elements may have used any of our builds. Put on one zero, their energies agreed within 0.13 meV per atom in nine of ten, but about one magnetic run in fifty ended in another state."}, "notes": ["The gap in r²SCAN is typically 20 to 30% too narrow, by our tests."], "values": {"magnetic_order": "none", "kind_of_order_is_decided_in_this_method": true, "net_moment_μB_per_formula_unit": 0.0}, "structure": {"cell": {"a": 6.925, "b": 8.621, "c": 13.274, "beta": 116.52}, "sites": [["Rb", "4e", 0.0102, 0.0237, 0.2684], ["Rb", "4e", 0.3439, 0.1908, 0.0899], ["Mo", "4e", 0.3183, 0.7223, 0.0858], ["O", "4e", 0.0769, 0.697, 0.6098], ["O", "4e", 0.1456, 0.7375, 0.9213], ["O", "4e", 0.2078, 0.5114, 0.0827], ["O", "4e", 0.2772, 0.6236, 0.4688], ["O", "4e", 0.2818, 0.6211, 0.6831], ["O", "4e", 0.3617, 0.5588, 0.1959], ["O", "4e", 0.3694, 0.2323, 0.8404], ["O", "4e", 0.427, 0.1449, 0.4251]], "relaxed_in": "r²SCAN", "starting_structure": "a calculated one from the Materials Cloud three-dimensional crystals database, as copied in the data set Massive Atomic Diversity"}, "ground_state": {"method": "r²SCAN", "program": "dft", "energy_above_hull_meV_per_atom": 277}, "notes_on_the_results": {"notes": ["No moments survive from a start with parallel spins."]}}